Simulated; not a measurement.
{"formula": "WO3", "space_group": "P2_1/c", "property": "the band gap in LAK, TASK, mTASK or HLE17, semilocal stand-ins for a hybrid", "method": {"name": "a meta-GGA made for gaps, starting from the crystal as relaxed in r²SCAN", "program": "VASP 6.6.1", "settings": {"functional": "mTASK"}, "run_in": "mTASK", "in_general": "Each meta-GGA is self-consistent on the ground state's structure and magnetic order, without spin–orbit coupling. Against measured gaps, our mean signed errors for s–p semiconductors and for insulators over 4.5 eV were: TASK +0.1 and −0.5 eV, mTASK +0.4 and +0.5, LAK −0.2 and −2.4, HLE17 −0.3 and −1.7, and r²SCAN −0.6 and −2.5. All were low for oxides with empty d shells, and TASK averaged −0.7 in oxides and fluorides. VASP gives the levels, and our own scripts find the band edges. Any check in GPAW calls Libxc through a wrapper of our own for LAK and HLE17, and makes some of its PAW files afresh."}, "structure": {"cell": {"a": 7.341, "b": 7.554, "c": 10.603, "beta": 133.12}, "sites": [["W", "4e", 0.0331, 0.0301, 0.2807], ["W", "4e", 0.4688, 0.5255, 0.7168], ["O", "4e", 0.0229, 0.2406, 0.7353], ["O", "4e", 0.2134, 0.0106, 0.9951], ["O", "4e", 0.2238, 0.0355, 0.5055], ["O", "4e", 0.2787, 0.5339, 0.2787], ["O", "4e", 0.2801, 0.5336, 0.7807], ["O", "4e", 0.5026, 0.7405, 0.2206]], "relaxed_in": "r²SCAN", "starting_structure": "a measured one from the Crystallography Open Database"}, "values": {"band_gap_in_mTASK_in_eV": 2.54, "excess_of_the_least_direct_gap_over_the_band_gap_in_mTASK_in_eV": 0}, "notes_on_the_results": {"notes": ["Band gap in mTASK, by VASP, on the structure that r²SCAN gave: 2.54 eV, direct, at Γ.", "Band gap in r²SCAN itself, by our DFT code in the ground state: 2.04 eV, direct, at Γ."]}, "run_times": {"this_calculation": ["VASP, mTASK ground state and band-edge search (32 atoms, 3×3×3 k-mesh): 14 min on 16 vCPUs (AMD EPYC)."]}}